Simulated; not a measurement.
{"series": "on amorphous SiO₂ with 4.1 OH per nm²: AlCl₃ monomer loses one Cl after another, the first as it arrives from the gas", "what_changes": "the number of ligands already lost", "about": "These values are gathered from the members' own records, and the series may have further members that aren't given here. A pair of members is compared in the methods that have both. The methods disagree on it if two put it in opposite orders, each by more than any stated margin, and it's otherwise too close to tell if one is within that margin. Signs are counted likewise. A percentage is null where the mean size is within the margin. Agreement between methods doesn't show that they're right.", "quantities": [{"quantity": "the barrier from the lowest earlier minimum on the surface to the saddle, in eV", "methods_and_checks": ["Plane-wave PAW DFT on slabs in the DFT code, with no zero-point terms. A learned potential proposed the structures, r²SCAN+rVV10 converged them, and any other method is a single point on those. This sort of step missed our check against measurements. Against 4 measured apparent activation energies, of silanes with silica's OH and of water with Al–CH₃, with zero-point terms added, r²SCAN+rVV10 was off by 0.27 eV on average (31% of their mean size), and too low in 2. On the same structures the error was 0.26 eV (30%) in HSE06-D3(BJ), 0.28 eV (33%) in rev-vdW-DF2, 0.48 eV (56%) in RPBE. Of 5 differences over 0.3 eV between those cases, r²SCAN+rVV10 had the right sign in 3, and was off by 0.45 eV (55%) on average. One reference was measured in supercritical CO₂, and one is our slope through two measured rates. No barrier of a metal precursor, or on a nitride, was checked. As a rough test of energies, one molecule's ligand exchanges in r²SCAN+rVV10 released this share of a whole cycle's measured heat, which includes the film's condensation: 72% for Al₂O₃. RPBE has no dispersion term, so can put a state that dispersion binds, as it does a large adsorbed molecule, far too high. The methods' agreement is therefore also counted without it. A value “on a cluster” is a hybrid's on the slab, corrected to the named method on a cluster that is cut from it, and so isn't independent of that hybrid's."], "members": [{"member": "0", "note": "Its own record lists a doubt. It lies at whichever site of one amorphous patch its own search chose, so a difference from another member can be that of their sites.", "r²SCAN+rVV10": 0.7, "CCSD(T) on a cluster": 0.88, "HSE06-D3(BJ)": 0.8, "rev-vdW-DF2": 0.69, "RPBE": 0.8, "ωB97M-V": 0.82}, {"member": "1", "note": "Its own record lists a doubt. Its first exchange was kept to paired silanols, and so may be at another site than that exchange's own record has. It lies at whichever site of one amorphous patch its own search chose, so a difference from another member can be that of their sites.", "r²SCAN+rVV10": 1.35, "CCSD(T) on a cluster": 1.33, "HSE06-D3(BJ)": 1.37, "rev-vdW-DF2": 1.26, "RPBE": 1.24, "ωB97M-V": 1.34}, {"member": "2", "note": "Its first exchange was kept to paired silanols, and so may be at another site than that exchange's own record has. It lies at whichever site of one amorphous patch its own search chose, so a difference from another member can be that of their sites.", "r²SCAN+rVV10": 1.04, "CCSD(T) on a cluster": 1.06, "HSE06-D3(BJ)": 1.05, "rev-vdW-DF2": 0.95, "RPBE": 0.98, "ωB97M-V": 1.06}], "agreement": {"margin": 0.03, "all methods but CCSD(T) on a cluster and RPBE": {"on_each_member's_sign": {"agree": 3, "disagree": 0}, "on_each_pair's_order": {"agree": 3, "disagree": 0}}, "all methods": {"on_each_member's_sign": {"agree": 3, "disagree": 0}, "on_each_pair's_order": {"agree": 3, "disagree": 0}}, "HSE06-D3(BJ) against r²SCAN+rVV10": {"on_each_member's_sign": {"agree": 3, "disagree": 0}, "on_each_pair's_order": {"agree": 3, "disagree": 0}, "mean_difference": 0.0433, "mean_absolute_difference_as_percent_of_the_mean_size": 4.2, "mean_absolute_difference_in_changes_between_members_as_percent_of_their_mean_size": 13.8}, "rev-vdW-DF2 against r²SCAN+rVV10": {"on_each_member's_sign": {"agree": 3, "disagree": 0}, "on_each_pair's_order": {"agree": 3, "disagree": 0}, "mean_difference": -0.0633, "mean_absolute_difference_as_percent_of_the_mean_size": 6.1, "mean_absolute_difference_in_changes_between_members_as_percent_of_their_mean_size": 12.3}, "ωB97M-V against r²SCAN+rVV10": {"on_each_member's_sign": {"agree": 3, "disagree": 0}, "on_each_pair's_order": {"agree": 3, "disagree": 0}, "mean_difference": 0.0433, "mean_absolute_difference_as_percent_of_the_mean_size": 4.9, "mean_absolute_difference_in_changes_between_members_as_percent_of_their_mean_size": 20.0}, "CCSD(T) on a cluster against r²SCAN+rVV10": {"on_each_member's_sign": {"agree": 3, "disagree": 0}, "on_each_pair's_order": {"agree": 3, "disagree": 0}, "mean_difference": 0.06, "mean_absolute_difference_as_percent_of_the_mean_size": 7.1, "mean_absolute_difference_in_changes_between_members_as_percent_of_their_mean_size": 30.8}, "RPBE against r²SCAN+rVV10": {"on_each_member's_sign": {"agree": 3, "disagree": 0}, "on_each_pair's_order": {"agree": 3, "disagree": 0}, "mean_difference": -0.0233, "mean_absolute_difference_as_percent_of_the_mean_size": 8.7, "mean_absolute_difference_in_changes_between_members_as_percent_of_their_mean_size": 32.3}}}, {"quantity": "the largest rise on the whole way from the reactants to the products, any desorption included, in eV", "methods_and_checks": ["Plane-wave PAW DFT on slabs in the DFT code, with no zero-point terms. A learned potential proposed the structures, r²SCAN+rVV10 converged them, and any other method is a single point on those. This sort of step missed our check against measurements. Against 4 measured apparent activation energies, of silanes with silica's OH and of water with Al–CH₃, with zero-point terms added, r²SCAN+rVV10 was off by 0.27 eV on average (31% of their mean size), and too low in 2. On the same structures the error was 0.26 eV (30%) in HSE06-D3(BJ), 0.28 eV (33%) in rev-vdW-DF2, 0.48 eV (56%) in RPBE. Of 5 differences over 0.3 eV between those cases, r²SCAN+rVV10 had the right sign in 3, and was off by 0.45 eV (55%) on average. One reference was measured in supercritical CO₂, and one is our slope through two measured rates. No barrier of a metal precursor, or on a nitride, was checked. As a rough test of energies, one molecule's ligand exchanges in r²SCAN+rVV10 released this share of a whole cycle's measured heat, which includes the film's condensation: 72% for Al₂O₃. RPBE has no dispersion term, so can put a state that dispersion binds, as it does a large adsorbed molecule, far too high. The methods' agreement is therefore also counted without it. A value “on a cluster” is a hybrid's on the slab, corrected to the named method on a cluster that is cut from it, and so isn't independent of that hybrid's."], "members": [{"member": "0", "note": "Its own record lists a doubt. It lies at whichever site of one amorphous patch its own search chose, so a difference from another member can be that of their sites.", "r²SCAN+rVV10": 0.96, "CCSD(T) on a cluster": 0.88, "HSE06-D3(BJ)": 1.01, "rev-vdW-DF2": 0.9, "RPBE": 0.8, "ωB97M-V": 0.88}, {"member": "1", "note": "Its own record lists a doubt. Its first exchange was kept to paired silanols, and so may be at another site than that exchange's own record has. It lies at whichever site of one amorphous patch its own search chose, so a difference from another member can be that of their sites.", "r²SCAN+rVV10": 1.88, "CCSD(T) on a cluster": 1.78, "HSE06-D3(BJ)": 1.88, "rev-vdW-DF2": 1.7, "RPBE": 1.41, "ωB97M-V": 1.8}, {"member": "2", "note": "Its first exchange was kept to paired silanols, and so may be at another site than that exchange's own record has. It lies at whichever site of one amorphous patch its own search chose, so a difference from another member can be that of their sites.", "r²SCAN+rVV10": 1.5, "CCSD(T) on a cluster": 1.43, "HSE06-D3(BJ)": 1.47, "rev-vdW-DF2": 1.36, "RPBE": 1.18, "ωB97M-V": 1.44}], "agreement": {"margin": 0.03, "all methods but CCSD(T) on a cluster and RPBE": {"on_each_member's_sign": {"agree": 3, "disagree": 0}, "on_each_pair's_order": {"agree": 3, "disagree": 0}}, "all methods": {"on_each_member's_sign": {"agree": 3, "disagree": 0}, "on_each_pair's_order": {"agree": 3, "disagree": 0}}, "HSE06-D3(BJ) against r²SCAN+rVV10": {"on_each_member's_sign": {"agree": 3, "disagree": 0}, "on_each_pair's_order": {"agree": 3, "disagree": 0}, "mean_difference": 0.00667, "mean_absolute_difference_as_percent_of_the_mean_size": 1.8, "mean_absolute_difference_in_changes_between_members_as_percent_of_their_mean_size": 8.7}, "rev-vdW-DF2 against r²SCAN+rVV10": {"on_each_member's_sign": {"agree": 3, "disagree": 0}, "on_each_pair's_order": {"agree": 3, "disagree": 0}, "mean_difference": -0.127, "mean_absolute_difference_as_percent_of_the_mean_size": 8.8, "mean_absolute_difference_in_changes_between_members_as_percent_of_their_mean_size": 13.0}, "ωB97M-V against r²SCAN+rVV10": {"on_each_member's_sign": {"agree": 3, "disagree": 0}, "on_each_pair's_order": {"agree": 3, "disagree": 0}, "mean_difference": -0.0733, "mean_absolute_difference_as_percent_of_the_mean_size": 5.1, "mean_absolute_difference_in_changes_between_members_as_percent_of_their_mean_size": 2.2}, "CCSD(T) on a cluster against r²SCAN+rVV10": {"on_each_member's_sign": {"agree": 3, "disagree": 0}, "on_each_pair's_order": {"agree": 3, "disagree": 0}, "mean_difference": -0.0833, "mean_absolute_difference_as_percent_of_the_mean_size": 5.8, "mean_absolute_difference_in_changes_between_members_as_percent_of_their_mean_size": 3.3}, "RPBE against r²SCAN+rVV10": {"on_each_member's_sign": {"agree": 3, "disagree": 0}, "on_each_pair's_order": {"agree": 3, "disagree": 0}, "mean_difference": -0.317, "mean_absolute_difference_as_percent_of_the_mean_size": 21.9, "mean_absolute_difference_in_changes_between_members_as_percent_of_their_mean_size": 33.7}}}, {"quantity": "the reaction energy, in eV", "methods_and_checks": ["Plane-wave PAW DFT on slabs in the DFT code, with no zero-point terms. A learned potential proposed the structures, r²SCAN+rVV10 converged them, and any other method is a single point on those. This sort of step missed our check against measurements. Against 4 measured apparent activation energies, of silanes with silica's OH and of water with Al–CH₃, with zero-point terms added, r²SCAN+rVV10 was off by 0.27 eV on average (31% of their mean size), and too low in 2. On the same structures the error was 0.26 eV (30%) in HSE06-D3(BJ), 0.28 eV (33%) in rev-vdW-DF2, 0.48 eV (56%) in RPBE. Of 5 differences over 0.3 eV between those cases, r²SCAN+rVV10 had the right sign in 3, and was off by 0.45 eV (55%) on average. One reference was measured in supercritical CO₂, and one is our slope through two measured rates. No barrier of a metal precursor, or on a nitride, was checked. As a rough test of energies, one molecule's ligand exchanges in r²SCAN+rVV10 released this share of a whole cycle's measured heat, which includes the film's condensation: 72% for Al₂O₃. RPBE has no dispersion term, so can put a state that dispersion binds, as it does a large adsorbed molecule, far too high. The methods' agreement is therefore also counted without it. A value “on a cluster” is a hybrid's on the slab, corrected to the named method on a cluster that is cut from it, and so isn't independent of that hybrid's."], "members": [{"member": "0", "note": "Its own record lists a doubt. It lies at whichever site of one amorphous patch its own search chose, so a difference from another member can be that of their sites.", "r²SCAN+rVV10": -1.38, "HSE06-D3(BJ)": -1.36, "rev-vdW-DF2": -1.22, "RPBE": -0.68, "ωB97M-V": -1.35}, {"member": "1", "note": "Its own record lists a doubt. Its first exchange was kept to paired silanols, and so may be at another site than that exchange's own record has. It lies at whichever site of one amorphous patch its own search chose, so a difference from another member can be that of their sites.", "r²SCAN+rVV10": 1.45, "HSE06-D3(BJ)": 1.52, "rev-vdW-DF2": 1.37, "RPBE": 1.29, "ωB97M-V": 1.35}, {"member": "2", "note": "Its first exchange was kept to paired silanols, and so may be at another site than that exchange's own record has. It lies at whichever site of one amorphous patch its own search chose, so a difference from another member can be that of their sites.", "r²SCAN+rVV10": 1.41, "HSE06-D3(BJ)": 1.39, "rev-vdW-DF2": 1.27, "RPBE": 1.09, "ωB97M-V": 1.36}], "agreement": {"margin": 0.03, "all methods but RPBE": {"on_each_member's_sign": {"agree": 3, "disagree": 0}, "on_each_pair's_order": {"agree": 2, "disagree": 0, "too_close_to_tell": 1}}, "all methods": {"on_each_member's_sign": {"agree": 3, "disagree": 0}, "on_each_pair's_order": {"agree": 2, "disagree": 0, "too_close_to_tell": 1}}, "HSE06-D3(BJ) against r²SCAN+rVV10": {"on_each_member's_sign": {"agree": 3, "disagree": 0}, "on_each_pair's_order": {"agree": 3, "disagree": 0}, "mean_difference": 0.0233, "mean_absolute_difference_as_percent_of_the_mean_size": 2.6, "mean_absolute_difference_in_changes_between_members_as_percent_of_their_mean_size": 3.2}, "rev-vdW-DF2 against r²SCAN+rVV10": {"on_each_member's_sign": {"agree": 3, "disagree": 0}, "on_each_pair's_order": {"agree": 3, "disagree": 0}, "mean_difference": -0.02, "mean_absolute_difference_as_percent_of_the_mean_size": 9.0, "mean_absolute_difference_in_changes_between_members_as_percent_of_their_mean_size": 10.6}, "ωB97M-V against r²SCAN+rVV10": {"on_each_member's_sign": {"agree": 3, "disagree": 0}, "on_each_pair's_order": {"agree": 2, "disagree": 0, "too_close_to_tell": 1}, "mean_difference": -0.04, "mean_absolute_difference_as_percent_of_the_mean_size": 4.2, "mean_absolute_difference_in_changes_between_members_as_percent_of_their_mean_size": 4.6}, "RPBE against r²SCAN+rVV10": {"on_each_member's_sign": {"agree": 3, "disagree": 0}, "on_each_pair's_order": {"agree": 3, "disagree": 0}, "mean_difference": 0.0733, "mean_absolute_difference_as_percent_of_the_mean_size": 27.8, "mean_absolute_difference_in_changes_between_members_as_percent_of_their_mean_size": 36.0}}}]}